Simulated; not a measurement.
{"material": "amorphous Zn₇₅Sn₁₆Ge₉ oxide", "family": "amorphous oxide semiconductors", "design": {"base": "Zn", "second": "Ge", "second_percent": 9, "third": "Sn", "third_percent": 16, "fourth": null, "fourth_percent": 0}, "nominal_atomic_percent": {"Ge": 4.0, "O": 55.56, "Sn": 7.11, "Zn": 33.33}, "method": "One cell of this glass, which learned potentials quenched from the melt and DFT then relaxed. One cell's values scatter about the glass's. Springs kept the hot anions from pairing. So fast a quench leaves more disorder than a real glass has, and the composition may really crystallise or unmix. VASP then calculated the cells in r²SCAN+rVV10 at one k-point, without spin. A cell counts as relaxed if no force is over 0.15 eV/Å. A learned potential proposes how the ions follow a strain or a field, and directions in which it slides are pinned. That can leave one cell's modulus a fifth too high. The moduli are Voigt's averages, an upper bound. Neighbours are counted within 1.32 times the cation's usual distance to its three nearest anions, and their means are over the cations. The mean bond length averages each kind of bond's median. The formation energy is from the elements' crystals and molecules, whose runs had their own cutoff and k-meshes, with no correction. The electrons' responses are plain r²SCAN's. ε∞ is from our DFT code, by perturbation theory on a 3×3×3 mesh, with the cells as VASP had relaxed them. The ions' part of κ is VASP's, with Born charges from a finite field at one k-point. The spectrum is VASP's, of independent electrons on a 3×3×3 mesh, with the empty bands raised by HSE06's shift. Tauc's line is fitted where α is 30,000 to 200,000 per cm, and no gap is given where it ends well below the cells' lowest transitions. The index is at 633 nm, from our DFT code's ε∞, with that spectrum's dispersion.", "check_against_measurements": {"summary": "Against measurements on dense films and bulk glasses of oxides and oxynitrides, this method's mean error, and its root-mean-square error in a change, were: density 1% low and 5% (45 cases); Young's modulus 18% low and 21% (29 cases); index 1% high and 3% (34 cases); dielectric constant κ 3% low and 37% (76 cases); Tauc gap 13% low and 23% (31 cases, and 1 with no value). Over amorphous materials of all sorts, they were 1% high and 2% for 50 bond lengths, and 1% high and 13% for 53 coordination numbers. No formation energy or thermal conductivity was compared. Those cases had ε∞ from VASP's finite field at one k-point, so the index and κ with our DFT code's ε∞ haven't been compared with measurements.", "properties": {"density": {"bar": "met", "least_change_taken_as_resolved": "12%"}, "Young's modulus": {"bar": "missed, with an error in a change of 21% (23% among films), against a bar of 11% and 64% for predicting no change", "least_change_taken_as_resolved": "26%"}, "refractive index": {"bar": "missed, with an error in a change of 4.1% among films, against a bar of 3.5% and 19% for predicting no change", "least_change_taken_as_resolved": "7%"}, "dielectric constant κ": {"bar": "missed, with an error in a change of 37% (45% among films), against a bar of 15% and 90% for predicting no change", "least_change_taken_as_resolved": "57%"}, "mean bond length": {"bar": "missed, with an error in a change of 2.7% among films, against a bar of 2% and 22% for predicting no change", "least_change_taken_as_resolved": "4%"}, "mean coordination number": {"bar": "missed, with an error in a change of 13% (15% among films), against a bar of 10% and 69% for predicting no change", "least_change_taken_as_resolved": "17%"}}}, "atoms_in_the_cell": {"Ge": 4, "O": 55, "Sn": 7, "Zn": 33}, "density_g_per_cm3": 5.706, "youngs_modulus_gpa": 101.153, "mean_coordination": 4.432, "mean_bond_length_angstrom": 1.984, "formation_energy_ev_per_atom": -1.643, "static_dielectric_constant": 12.152, "refractive_index": 2.07, "bulk_modulus_gpa": 100.274, "shear_modulus_gpa": 37.974, "electronic_dielectric_constant": 4.075, "hse06_gap_between_levels_at_gamma_ev": 2.624, "failures": [], "structure_from_the_learned_potential": {"cubic_cell_side_angstrom": 10.68, "positions_angstrom": {"Ge": [[5.84, 6.72, 0.391], [7.294, 0.05, 6.568], [8.573, 9.394, 0.784], [8.607, 5.55, 1.51]], "O": [[3.655, 0.078, 0.54], [3.547, 2.793, 9.629], [2.26, 8.486, 2.613], [0.492, 3.127, 1.1], [3.079, 6.837, 5.509], [8.885, 5.054, 10.579], [1.499, 7.394, 8.007], [4.993, 8.236, 0.624], [7.558, 1.506, 7.547], [6.462, 2.057, 0.798], [7.791, 9.266, 2.38], [5.017, 5.25, 0.796], [8.933, 8.024, 10.459], [2.819, 1.423, 7.366], [7.698, 3.211, 5.272], [5.166, 4.821, 3.977], [7.959, 6.509, 4.417], [3.509, 1.818, 4.366], [2.13, 5.277, 0.546], [5.317, 0.478, 9.093], [6.471, 6.684, 9.449], [1.72, 0.48, 2.517], [5.156, 0.003, 2.721], [0.521, 4.677, 8.849], [9.134, 1.46, 3.147], [2.397, 3.803, 6.048], [3.699, 2.966, 1.621], [1.251, 0.896, 9.896], [7.23, 6.687, 1.553], [8.463, 4.664, 7.564], [2.324, 5.377, 3.273], [6.134, 5.542, 6.657], [3.225, 9.746, 5.185], [10.399, 2.362, 6.802], [9.125, 1.962, 9.92], [2.889, 9.598, 8.552], [10.176, 10.054, 1.067], [1.518, 7.99, 10.647], [4.991, 2.953, 6.625], [10.233, 10.064, 8.297], [0.588, 0.617, 5.032], [7.364, 10.329, 10.565], [5.176, 7.737, 3.89], [5.795, 0.034, 5.71], [3.484, 5.396, 8.587], [8.129, 4.186, 2.463], [8.995, 7.248, 7.633], [7.237, 9.435, 7.717], [4.721, 8.028, 7.306], [10.611, 5.726, 5.559], [6.42, 3.368, 9.091], [0.943, 8.727, 5.881], [10.396, 8.751, 3.507], [10.113, 6.26, 2.182], [8.679, 10.593, 5.505]], "Sn": [[3.24, 0.813, 9.27], [3.588, 1.19, 2.46], [1.84, 6.107, 9.481], [7.15, 1.537, 9.619], [2.822, 8.453, 6.79], [1.478, 9.788, 4.048], [6.846, 3.524, 7.087]], "Zn": [[1.8, 5.373, 5.199], [8.3, 6.011, 9.045], [3.244, 7.16, 3.539], [0.396, 8.196, 1.605], [8.763, 8.843, 8.697], [5.168, 3.439, 10.677], [5.003, 9.615, 4.304], [4.236, 1.099, 6.097], [5.077, 6.285, 8.147], [3.108, 8.852, 0.825], [7.943, 6.289, 6.344], [0.916, 4.882, 2.023], [5.406, 9.382, 8.408], [9.88, 6.899, 4.116], [10.444, 10.253, 6.426], [1.043, 9.453, 9.407], [3.979, 4.757, 2.379], [4.096, 3.562, 4.956], [2.247, 3.314, 0.242], [10.327, 4.281, 7.103], [1.554, 2.042, 5.937], [10.44, 1.369, 8.579], [6.968, 7.723, 3.235], [9.267, 2.015, 5.068], [0.369, 1.143, 1.176], [5.025, 6.374, 5.323], [3.415, 3.573, 7.775], [5.644, 10.275, 0.884], [9.075, 10.265, 3.505], [7.878, 2.26, 2.035], [7.117, 4.589, 4.067], [10.118, 3.633, 10.149], [0.016, 7.23, 6.816]]}}, "structure_relaxed_by_dft": {"cubic_cell_side_angstrom": 10.657, "positions_angstrom": {"Ge": [[5.838, 6.718, 0.372], [7.268, 0.015, 6.571], [8.573, 9.414, 0.797], [8.599, 5.547, 1.502]], "O": [[3.649, 0.089, 0.531], [3.533, 2.796, 9.586], [2.255, 8.484, 2.599], [0.452, 3.136, 1.164], [3.067, 6.841, 5.478], [8.865, 5.03, 10.549], [1.522, 7.344, 7.968], [4.985, 8.238, 0.579], [7.543, 1.484, 7.528], [6.419, 2.055, 0.794], [7.746, 9.273, 2.377], [5.002, 5.252, 0.774], [8.978, 8.014, 10.497], [2.841, 1.389, 7.308], [7.691, 3.151, 5.222], [5.152, 4.824, 3.957], [7.949, 6.508, 4.401], [3.49, 1.827, 4.335], [2.125, 5.218, 0.523], [5.319, 0.483, 9.053], [6.493, 6.695, 9.41], [1.691, 0.488, 2.55], [5.145, 0.019, 2.717], [0.516, 4.665, 8.836], [9.176, 1.44, 3.063], [2.385, 3.796, 6.039], [3.668, 2.96, 1.596], [1.295, 0.921, 9.793], [7.216, 6.68, 1.547], [8.461, 4.629, 7.511], [2.33, 5.37, 3.265], [6.136, 5.51, 6.622], [3.216, 9.744, 5.184], [10.382, 2.346, 6.802], [9.086, 1.96, 9.909], [2.936, 9.547, 8.55], [10.168, 10.1, 1.071], [1.514, 7.974, 10.612], [4.99, 2.935, 6.586], [10.197, 10.035, 8.3], [0.547, 0.628, 5.01], [7.347, 10.302, 10.529], [5.152, 7.709, 3.856], [5.797, 0.011, 5.669], [3.498, 5.392, 8.573], [8.134, 4.177, 2.468], [8.981, 7.218, 7.628], [7.214, 9.376, 7.719], [4.741, 7.992, 7.238], [10.585, 5.711, 5.535], [6.418, 3.376, 9.056], [0.939, 8.715, 5.875], [10.364, 8.728, 3.495], [10.1, 6.262, 2.173], [8.653, 10.553, 5.493]], "Sn": [[3.254, 0.818, 9.217], [3.562, 1.184, 2.431], [1.843, 6.089, 9.46], [7.123, 1.537, 9.595], [2.826, 8.435, 6.787], [1.468, 9.756, 4.054], [6.845, 3.495, 7.048]], "Zn": [[1.803, 5.373, 5.191], [8.291, 5.94, 8.996], [3.235, 7.138, 3.496], [0.381, 8.193, 1.582], [8.742, 8.797, 8.716], [5.131, 3.451, 10.62], [4.982, 9.577, 4.274], [4.236, 1.066, 6.033], [5.092, 6.265, 8.12], [3.097, 8.85, 0.806], [7.933, 6.284, 6.323], [0.929, 4.893, 2.018], [5.372, 9.331, 8.413], [9.872, 6.886, 4.104], [10.421, 10.231, 6.439], [1.038, 9.524, 9.466], [3.974, 4.735, 2.354], [4.084, 3.562, 4.931], [2.185, 3.225, 0.228], [10.335, 4.271, 7.078], [1.555, 2.024, 5.938], [10.431, 1.372, 8.592], [6.948, 7.706, 3.226], [9.278, 1.988, 5.077], [0.089, 1.269, 1.66], [5.007, 6.382, 5.326], [3.426, 3.575, 7.745], [5.636, 10.259, 0.887], [9.005, 10.206, 3.555], [7.843, 2.282, 2.009], [7.097, 4.582, 4.064], [10.106, 3.604, 10.139], [0.021, 7.211, 6.809]]}}, "run_times": ["r²SCAN response to a field in our DFT code, 4 runs (99 atoms): 26 to 35 s each on one H100."]}